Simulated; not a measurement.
{"formula": "MgCoF6", "space_group": "P-31c", "property": "effective masses", "method": {"name": "r²SCAN+U without spin–orbit coupling or phonons, as the bare bands' conductivity masses, averaged over each edge's carriers at 300 K", "program": "The DFT code and BoltzTraP2 26.3.1"}, "notes": ["A carrier's mass is the harmonic mean over directions.", "The distance to the next band is the least at one k-point, among the states within 0.1 eV of the edge.", "The masses are averaged over magnetic domains.", "The moments are held in their order, which a real crystal may have lost at 300 K. Another order, even of nearly the same energy, can halve or double a heavy mass.", "Values are capped at 50 mₑ. A heavier mass is only rough, and the interpolation's noise can make it far too light.", "These masses can depend strongly on the U, and with the same U two codes differed by a quarter in one of our tests. Real carriers in such a crystal may hop as small polarons, which are left out.", "The remaining notes are on the crystal's structure and ground state.", "In our tests on five chlorides and bromides, the gap in r²SCAN with a U was up to 1.5 eV too narrow. We have tested no fluoride, whose gap may be several eV too narrow.", "r²SCAN+U can choose the wrong magnetic order, or give one to a crystal that really has none."], "caution": "Some of these results are doubtful; see the notes after them.", "values": {"electron_mass_mₑ": 37, "electron_masses_by_direction_mₑ": {"in the ab plane": 32, "along c": "over 50"}, "electron_density_of_states_mass_mₑ": 15, "effective_density_of_conduction_states_at_300_K_per_cm3": 1.5e+21, "distance_to_the_next_conduction_band_of_its_spin_eV": 0.0, "hole_mass_mₑ": 5.0, "hole_masses_by_direction_mₑ": {"in the ab plane": 5.3, "along c": 4.5}, "hole_density_of_states_mass_mₑ": 8.5, "effective_density_of_valence_states_at_300_K_per_cm3": 6.2e+20, "distance_to_the_next_valence_band_of_its_spin_eV": 0.0}, "structure": {"cell": {"a": 4.778, "c": 8.826}, "sites": [["Mg", "2c", "1/3", "2/3", 0.25], ["Co", "2b", 0, 0, 0], ["F", "12i", 0.0137, 0.3122, 0.1165]], "relaxed_in": "r²SCAN+U (U = 2.3 eV on Co)", "starting_structure": "a calculated one from the Alexandria database"}, "ground_state": {"method": "r²SCAN+U", "program": "dft", "energy_above_hull_meV_per_atom": 11, "magnetic_order": "antiferromagnetic"}, "notes_on_the_results": {"notes": ["Electrons: 31.8 mₑ in the ab plane and 57 along c, with a harmonic mean of 37.3. Their density-of-states mass, with all bands and valleys, is 15.1 mₑ. At the edge's own wavevector, the next band of its spin lies 0.06 eV higher. Among the states within 0.1 eV of the edge, that vertical distance falls to zero.", "Two bands of one spin meet at the valence top, to within 5 meV.", "The gap of these bands, 1.92 eV, is well under HSE06's, 3.53, but HSE06 can overstate the gaps of such compounds, so either may be the nearer.", "The magnetic cell is twice as large as the crystal's primitive cell. That folds the bands, so the next band can be the same one, brought from another wavevector.", "The remaining notes are on the crystal's structure and ground state.", "The crystal lies 11 meV per atom above another structure of this formula, one from the Materials Project in space group R-3."], "on_the_method": {"known_error": "We have no test on magnets or on bands as narrow as its electrons' and holes', whose masses depend strongly on the functional and the U, and whose real carriers often hop as small polarons."}}, "run_times": {"this_property": ["r²SCAN+U single point with band energies, 7 runs (32 atoms, 160 k-points, spin-polarised): from 46 s (bands at 53 k-points) to 1.9 min (bands at 160 k-points) on 16 vCPUs (AMD EPYC), summing to 9.7 min.", "BoltzTraP2, band interpolation and Boltzmann transport (32 atoms, 20 bands, 469 irreducible k-points): 8 s on 4 vCPUs (Intel Xeon).", "Together these used 2.6 vCPU-hours."]}}